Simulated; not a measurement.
{"formula": "Zn3MnF8", "space_group": "Cm", "property": "magnetic ordering temperature, exchange couplings and magnons", "method": {"name": "r²SCAN+U (U = 1.7 eV on Mn) fit to collinear orders' energies, with a classical Monte Carlo", "program": "The DFT code and UppASD 6.0.2", "known_error": "On oxides and fluorides with a U it was mostly too low, and came within a quarter of the measured ordering temperature for 7 of 9 in our first test but only 1 of 11 in a second, where it gave 0.1 to 2 times the measured one, and it was far too high for a ferromagnetic iodide."}, "notes": ["The couplings are from the energies of collinear orders, with the relaxed crystal held. 10 runs were made, in cells of up to 24 atoms. The k-meshes have 36 points.", "The Curie–Weiss temperature is much rougher than an ordering temperature, and can have the wrong sign where couplings compete.", "A coupling's neighbours are the number of such pairs that an atom of its first site has, on average.", "With the same couplings, quantum spins S would have mean-field and Curie–Weiss temperatures (S + 1)/S times as large as these classical ones.", "With a U the couplings and magnons may still be too strong. Classical spins order too low, which can hide that in the temperature.", "The remaining notes are on the crystal's structure and ground state.", "In our tests on five chlorides and bromides, the gap in r²SCAN with a U was up to 1.5 eV too narrow. We have tested no fluoride, whose gap may be several eV too narrow.", "r²SCAN+U can choose the wrong magnetic order, or give one to a crystal that really has none."], "caution": "Some of these results are doubtful; see the notes after them.", "values": {"neel_temperature_K": null, "mean_field_temperature_K": 26, "curie_weiss_temperature_K": -26, "model_keeps_the_order": true, "magnon_bandwidth_meV": 2.7, "fastest_magnon_speed_km_per_s": 1.6, "mean_spins_with_what_they_induce_μB": {"Mn": 5.0}, "chief_couplings": [{"pair": "Mn–Mn", "distance_Å": 3.98, "neighbours": 2, "spins": "opposed", "J_meV": -3.37}, {"pair": "Mn–Mn", "distance_Å": 6.71, "neighbours": 2, "spins": "parallel", "J_meV": 0.01}, {"pair": "Mn–Mn", "distance_Å": 7.8, "neighbours": 4, "spins": "opposed", "J_meV": 0.0}]}, "measured": ["Measured on Mn0.25Zn0.75F2 (alloy, rutile, P42/mnm): Curie-Weiss temperature -25.5 K (Curie-Weiss fit 76-295 K, magnetic susceptibility)."], "structure": {"cell": {"a": 12.852, "b": 3.978, "c": 6.709, "beta": 104.51}, "sites": [["Zn", "2a", 0, 0, 0], ["Zn", "2a", 0.1059, 0, 0.5871], ["Zn", "2a", 0.2987, 0, 0.985], ["Mn", "2a", 0.4053, 0, 0.569], ["F", "2a", 0.0502, 0, 0.2924], ["F", "2a", 0.1366, 0, 0.9122], ["F", "2a", 0.264, 0, 0.6688], ["F", "2a", 0.3263, 0, 0.2761], ["F", "2a", 0.464, 0, 0.9376], ["F", "2a", 0.5753, 0, 0.5931], ["F", "2a", 0.8373, 0, 0.9783], ["F", "2a", 0.9462, 0, 0.6495]], "relaxed_in": "r²SCAN+U (U = 1.7 eV on Mn)", "starting_structure": "a calculated one from the Alexandria database"}, "ground_state": {"method": "r²SCAN+U", "program": "dft", "energy_above_hull_meV_per_atom": 69, "magnetic_order": "antiferromagnetic"}, "notes_on_the_results": {"notes": ["They are fitted to E = −Σ J e·e over pairs of unit vectors, so a positive J favours parallel spins. There are 4 couplings, out to 7.8 Å, which take in those of longer bonds. Of the couplings, 1 is too small to tell from none, and taken as none. The fit misses the energies by 0.00 meV per spin, where those energies span 6.8 meV per spin.", "All of one atom's couplings add up to: Mn +6.75 meV. In such a sum each counts as positive where it favours this order. In the model, parallel spins lie 6.7 meV per spin above this order, with the structure held.", "In the model this order is stable against every small turn, so no spiral, canting or other order lies lower.", "In a classical Monte Carlo (UppASD) it orders at 1.7 K, against 26 K in mean field. Its couplings of over a twentieth of the strongest join the spins only into chains. The Monte Carlo's figure then rests on what little holds the order together, and on the shape of the sample that was simulated, so it isn't given as a value. Whether and where the real crystal orders would also depend on quantum fluctuations and on the anisotropy, which is left out.", "The magnons are from linear spin-wave theory without anisotropy. The long waves' speed in the slowest direction couldn't be settled."]}, "run_times": {"this_property": ["r²SCAN+U single point, 10 runs (24 atoms, 36 k-points, spin-polarised): 10 to 15 s each on 16 vCPUs (AMD EPYC), summing to 2.0 min.", "UppASD, classical Heisenberg Monte Carlo temperature scan with the model's ground state and spin waves (2 spins and 8 couplings per cell, supercells of some thousands of spins): 15 s on 16 vCPUs (Intel Xeon).", "Together these used 37 vCPU-minutes."]}}